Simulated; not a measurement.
{"formula": "Zr4CoBi2", "space_group": "I4/mcm", "property": "relaxed structure and formation energy", "method": {"name": "r²SCAN", "program": "dft", "known_error": "On compounds other than oxides and halides in our tests, it missed measured formation enthalpies by 0.06 eV per atom and volumes by 1.6% on average. Its competing phases and elements may have used any of our builds. Put on one zero, their energies agreed within 0.13 meV per atom in nine of ten, but about one magnetic run in fifty ended in another state."}, "notes": ["A learned potential took the relaxation's first steps, and DFT finished it. No distortion of lower symmetry was looked for, except any that an order of spins or orbitals brings, so the crystal may be unstable against one.", "The values with spin–orbit coupling rest on a further run, with no atom moved. All the others leave it out. In our tests on four compounds of Pb, formation energies lay 0.12 eV per atom below measured enthalpies on average without the coupling, and 0.03 below with it.", "The hull is built from a list of measured and predicted phases of these elements, in the same method. Most of those were relaxed by a learned potential and then loosely by DFT, which in a few left the potential's cell as it was.", "In our tests the cohesive energies of 22 transition metals missed by 0.4 eV per atom on average, and a compound carries its elements' errors in proportion.", "Without spin–orbit coupling, which lowers free atoms of Tl, Pb, Bi and Po, the cohesive energy is too high.", "The states at the Fermi level are averaged over about 0.1 eV.", "The formation energy is relative to ω-Zr (lower in r²SCAN than its usual form), ferromagnetic fcc Co (lower in r²SCAN than its usual form) and rhombohedral Bi.", "Our list of phases has no other structure of this formula, so none was compared.", "r²SCAN puts the magnetic metals Cr, Fe and Co too low in energy beside many of their compounds, so one that has been made can seem unstable, most of all where that element is among its competing phases. In our tests, the formation energies of CoSb, Co₂P, Zr₂Co, HfCo₂, FeGe, FeSi and Cr₃Si lay about 0.1 to 0.2 eV per atom above measured ones, but those of Pt's alloys with Cr or Fe (CrPt₃, FePt, FePt₃ and Fe₃Pt) lay about as far below."], "structure": {"cell": {"a": 11.129, "c": 5.225}, "sites": [["Zr", "16k", 0.0815, 0.1966, 0], ["Co", "4a", 0, 0, 0.25], ["Bi", "8h", 0.1407, 0.6407, 0]], "relaxed_in": "r²SCAN", "before_relaxation": {"source": "a calculated one, made by putting other elements into a structure from the Materials Project or the Crystallography Open Database and relaxing it with the learned potential PET-OMat", "space_group": "I4/mcm", "cell": {"a": 11.23, "c": 5.214}, "sites": [["Zr", "16k", 0.0807, 0.1961, 0], ["Co", "4a", 0, 0, 0.25], ["Bi", "8h", 0.1425, 0.6425, 0]]}}, "values": {"formation_energy_eV_per_atom": -0.419, "energy_above_hull_meV_per_atom": 11, "cohesive_energy_eV_per_atom": 5.0, "band_gap_eV": 0.0, "states_at_fermi_level_per_eV_per_atom": 0.46, "unenhanced_sommerfeld_coefficient_mJ_per_K2_per_mol_of_atoms": 1.09, "density_g_per_cm3": 8.64, "volume_Å3_per_atom": 23.11, "magnetic_order": "none", "formation_energy_with_spin_orbit_eV_per_atom": -0.395, "band_gap_with_spin_orbit_eV": 0.0, "states_at_fermi_level_with_spin_orbit_per_eV_per_atom": 0.48, "dimensions_of_bonding": 3, "is_polar": false, "nearest_neighbours_Å": {"Co–Co": 2.61, "Zr–Co": 2.7, "Zr–Bi": 3.07}, "neighbours": {"Zr": "2 Co at 2.70 Å (58° apart), 4 Bi (1 at 3.07, 1 at 3.15 and 2 at 3.25 Å) and 7 Zr (4 at 3.18, 2 at 3.35 and 1 at 3.49 Å)", "Co": "2 Co at 2.61 Å and 8 Zr at 2.70 Å", "Bi": "8 Zr (2 at 3.07, 2 at 3.15 and 4 at 3.25 Å)"}, "lowest_mixture_of_other_formulas": [{"formula": "Zr5CoBi3", "space_group": "P6_3/mcm", "share_of_atoms": 0.735, "formation_energy_eV_per_atom": -0.45, "structure_is_by_analogy": true}, {"formula": "Zr6CoBi2", "space_group": "P-62m", "share_of_atoms": 0.184, "formation_energy_eV_per_atom": -0.396, "structure_is_from": "the Materials Project"}, {"formula": "ZrCo", "space_group": "Pm-3m", "share_of_atoms": 0.082, "formation_energy_eV_per_atom": -0.318, "structure_is_from": "the Materials Project"}], "energy_above_that_mixture_meV_per_atom": 11}, "notes_on_the_results": {"notes": ["The relaxed crystal is itself among the listed phases, one built by analogy with a form of Ti₄CoBi₂.", "No lower state came from starting with parallel or opposed spins."]}, "run_times": {"relaxation_and_ground_state": ["The learned potential PET-OMat, first guess at the structure, which DFT may not use (14 atoms): 8 s on 4 vCPUs (Intel Xeon).", "r²SCAN single point, 10 runs: from 16 s (14 atoms, 24 k-points, spin-polarised) to 2.7 min (28 atoms, 80 k-points, spin-polarised, light settings) on 4 vCPUs, summing to 8.8 min.", "r²SCAN single point (28 atoms, 96 k-points, spin-polarised, light settings): 1.8 min on 16 vCPUs (Intel Xeon).", "r²SCAN relaxation (14 atoms, 160 k-points, 4 steps): 57 s on 4 vCPUs (Intel Xeon).", "r²SCAN single point with band energies (14 atoms, 160 k-points, bands at 82 k-points): 27 s on 4 vCPUs (AMD EPYC 9R45).", "r²SCAN single point with density of states (14 atoms, 81 k-points, 648-point k-mesh for the density of states): 49 s on 4 vCPUs (Intel Xeon Platinum 8488C).", "r²SCAN+SOC single point with density of states (14 atoms, 81 k-points, 648-point k-mesh for the density of states): 39 s on 16 vCPUs (Intel Xeon).", "Together these used 84 vCPU-minutes."]}}